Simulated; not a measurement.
{"formula": "SmBi", "space_group": "Fm-3m", "property": "band gap", "method": {"name": "HSE06, without phonons or spin–orbit coupling", "program": "our DFT code", "known_error": "In our tests HSE06 closed several narrow gaps, of up to 0.3 eV, and an optical one of 0.75 eV. A zero can also be false where the real crystal has a lower symmetry."}, "notes": ["The remaining notes are on the crystal's structure and ground state.", "Sm is calculated as trivalent, with its 4f electrons held in the core, so their moment and levels are left out. Its PAW file is pslibrary's, regenerated with an added f projector that was set by agreement with VASP.", "The ground state's values with spin–orbit coupling are our DFT code's without it, plus the changes that VASP finds in r²SCAN, since our DFT code can't add it with our PAW files that hold 4f electrons in the core."], "values": {"band_gap_eV": 0.0}, "structure": {"cell": {"a": 6.387}, "sites": [["Sm", "4a", 0, 0, 0], ["Bi", "4b", 0.5, 0.5, 0.5]], "relaxed_in": "r²SCAN+rVV10", "starting_structure": "a measured one from the Crystallography Open Database"}, "ground_state": {"method": "r²SCAN+rVV10", "program": "our DFT code", "energy_above_hull_meV_per_atom": 0, "band_gap_eV": 0.0, "band_gap_with_spin_orbit_eV": 0.0, "magnetic_order_without_4f_moments": "none"}, "run_times": {"this_property": ["Our DFT code, HSE06 single point (2 atoms, 6×6×6 k-mesh): 8 s on 16 vCPUs (AMD EPYC)."]}}